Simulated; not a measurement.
{"formula": "LaYPdCu", "space_group": "Amm2", "property": "plasma frequency and Fermi velocity", "method": {"name": "r²SCAN", "program": "The DFT code and BoltzTraP2 26.3.1", "known_error": "In our tests on 28 metals, its plasma frequencies missed the measured ones by 13% in the median and were mostly too high, most of all in the magnets Fe and FeSn, at 1.7 and 2.6 times the measured."}, "notes": ["BoltzTraP2 interpolated the bands from 914 irreducible k-points. The sums over the Fermi surface are at 300 K, without spin–orbit coupling. The plasma frequency is Drude's, unscreened. All electrons are taken to have one mean free path λ, which isn't calculated. Correlations that make electrons heavier are left out."], "structure": {"cell": {"a": 4.563, "b": 3.901, "c": 10.668}, "sites": [["La", "2a", 0, 0, 0], ["Y", "2b", 0.5, 0, 0.2748], ["Pd", "2b", 0.5, 0, 0.5664], ["Cu", "2a", 0, 0, 0.7176]], "relaxed_in": "r²SCAN", "starting_structure": "a calculated one from the Alexandria database"}, "values": {"plasma_frequency_eV": 3.61, "rms_fermi_velocity_1e5_m_per_s": 3.72, "resistivity_times_mean_free_path_1e-16_ohm_m2": 15.5, "lowest_plasma_frequency_eV": 2.93, "highest_plasma_frequency_eV": 4.01, "resistivity_times_mean_free_path_along_best_axis_1e-16_ohm_m2": 12.5, "resistivity_times_mean_free_path_along_worst_axis_1e-16_ohm_m2": 21.8}, "ground_state": {"method": "r²SCAN", "program": "dft", "energy_above_hull_meV_per_atom": 20, "magnetic_order": "none"}, "notes_on_the_results": {"notes": ["The plasma frequency is 4.01 eV along a, 3.81 along b and 2.93 along c, with a root mean square of 3.61. On their own k-mesh, these sums have 0.86 states per eV and atom at the Fermi level.", "The resistivity times λ is 12.5 × 10⁻¹⁶ Ω m² along a, 14.9 along b and 21.8 along c, with a harmonic mean of 15.5."]}, "run_times": {"this_property": ["r²SCAN single point with band energies, 4 runs (4 atoms, 480 k-points): from 19 s (bands at 136 k-points) to 31 s (bands at 320 k-points) on 4 vCPUs (AMD EPYC), summing to 1.7 min.", "r²SCAN single point with band energies (4 atoms, 480 k-points, bands at 914 k-points): 13 s on 16 vCPUs (AMD EPYC).", "BoltzTraP2, band interpolation and Boltzmann transport, 3 runs (4 atoms, 4 bands): from 3 s (136 irreducible k-points) to 10 s (914 irreducible k-points) on 4 vCPUs (AMD EPYC), summing to 17 s.", "Together these used 11 vCPU-minutes."]}}